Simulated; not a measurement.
{"formula": "Y2Ir3Ge", "space_group": "P6_3/mmc", "property": "relaxed structure and formation energy", "method": {"name": "r²SCAN", "program": "dft", "known_error": "On alloys and other crystals with few anions or none in our tests, it missed measured formation enthalpies by 0.05 eV per atom and volumes by 1.5% on average. Its competing phases and elements may have used any of our builds. Put on one zero, their energies agreed within 0.13 meV per atom in nine of ten, but about one magnetic run in fifty ended in another state."}, "notes": ["A learned potential took the relaxation's first steps, and DFT finished it. No distortion of lower symmetry was looked for, except any that an order of spins or orbitals brings, so the crystal may be unstable against one.", "The values with spin–orbit coupling rest on a further run, with no atom moved. All the others leave it out.", "The hull is built from a list of measured and predicted phases of these elements, in the same method. Most of those were relaxed by a learned potential and then loosely by DFT, which in a few left the potential's cell as it was.", "In our tests the cohesive energies of 22 transition metals missed by 0.4 eV per atom on average, and a compound carries its elements' errors in proportion.", "The states at the Fermi level are averaged over about 0.1 eV.", "The formation energy is relative to hcp Y (ferromagnetic in r²SCAN, unlike the real metal; the moments lower that metal by about 40 meV per Y atom), fcc Ir and diamond Ge."], "values": {"formation_energy_eV_per_atom": -0.889, "energy_above_hull_meV_per_atom": 56, "cohesive_energy_eV_per_atom": 6.47, "band_gap_eV": 0.0, "states_at_fermi_level_per_eV_per_atom": 0.6, "unenhanced_sommerfeld_coefficient_mJ_per_K2_per_mol_of_atoms": 1.42, "density_g_per_cm3": 12.87, "volume_Å3_per_atom": 17.79, "magnetic_order": "none", "formation_energy_with_spin_orbit_eV_per_atom": -0.879, "band_gap_with_spin_orbit_eV": 0.0, "states_at_fermi_level_with_spin_orbit_per_eV_per_atom": 0.61, "dimensions_of_bonding": 3, "is_polar": false, "nearest_neighbours_Å": {"Ir–Ge": 2.59, "Y–Ir": 2.97}, "neighbours": {"Y": "9 Ir (3 at 2.97 and 6 at 3.15 Å), 4 Y (1 at 3.02 and 3 at 3.35 Å) and 3 Ge at 3.23 Å", "Ir": "2 Ge at 2.59 Å, 4 Ir (2 at 2.70 and 2 at 2.82 Å) and 6 Y (2 at 2.97 and 4 at 3.15 Å)", "Ge": "6 Ir at 2.59 Å and 6 Y at 3.23 Å [icosahedron]"}, "lowest_mixture_of_other_formulas": [{"formula": "YIr2", "space_group": "Fd-3m", "share_of_atoms": 0.5, "formation_energy_eV_per_atom": -0.872, "structure_is_from": "the Materials Project"}, {"formula": "YIrGe", "space_group": "Pnma", "share_of_atoms": 0.5, "formation_energy_eV_per_atom": -1.017, "structure_is_from": "the Materials Project"}], "energy_above_that_mixture_meV_per_atom": 56}, "structure": {"cell": {"a": 5.525, "c": 8.073}, "sites": [["Y", "4f", "1/3", "2/3", 0.063], ["Ir", "6h", 0.8298, 0.6596, 0.25], ["Ge", "2a", 0, 0, 0]], "relaxed_in": "r²SCAN", "before_relaxation": {"source": "a calculated one from the Alexandria database", "space_group": "P6_3/mmc", "cell": {"a": 5.555, "c": 8.162}, "sites": [["Y", "4f", "1/3", "2/3", 0.0635], ["Ir", "6h", 0.8293, 0.6586, 0.25], ["Ge", "2a", 0, 0, 0]]}}, "notes_on_the_results": {"notes": ["Another structure of this formula, one built by analogy with a form of Y₂Rh₃Ge, in space group R-3m, lies 3 meV per atom below the crystal, which counts as a tie, and has nearly the same volume.", "No lower state came from starting with parallel spins."]}, "run_times": {"relaxation_and_ground_state": ["The learned potential PET-MAD, first guess at the structure, which DFT may not use (12 atoms): 10 s on 4 vCPUs (Intel Xeon).", "r²SCAN single point, 5 runs (12 atoms): from 10 s (245 k-points, light settings) to 18 s (486 k-points) on 4 vCPUs (AMD EPYC), summing to 69 s.", "r²SCAN relaxation (12 atoms, 245 k-points, 5 steps): 7 s on 16 vCPUs (AMD EPYC).", "r²SCAN single point with band energies (12 atoms, 245 k-points, bands at 95 k-points): 9 s on 16 vCPUs (AMD EPYC).", "r²SCAN single point with density of states (12 atoms, 108 k-points, 864-point k-mesh for the density of states): 21 s on 4 vCPUs (AMD EPYC).", "r²SCAN+SOC single point with density of states (12 atoms, 108 k-points, 864-point k-mesh for the density of states): 27 s on 16 vCPUs (AMD EPYC).", "Together these used 18 vCPU-minutes."]}}